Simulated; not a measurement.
{"formula": "CrPaZrO6", "space_group": "P-31c", "property": "band gap", "method": {"name": "HSE06, without phonons or spin–orbit coupling, but for the values that name the coupling", "program": "dft", "known_error": "In our tests on 44 magnetic insulators of 3d metals, HSE06 missed the measured gap, mostly an edge of absorption, by 0.7 eV on average, and was usually too wide."}, "notes": ["The least direct gap is taken within one spin.", "HSE06's band edges were sought on its k-mesh, at points where the ground state's bands lie at or near their edges, and where its own levels pointed to a narrower gap. So a place that symmetry doesn't fix is usually taken from those bands, and is only rough.", "Excitations within a partly filled d shell can absorb light far below this gap.", "That is with the moments along c, and is only an estimate, since a magnet's band edges may be other states in the two methods.", "Coordinates of k are in the reciprocal axes of the conventional cell.", "The remaining notes are on the crystal's structure and ground state.", "Few compounds of Pa have been made, so a missing competing phase is likelier than usual.", "r²SCAN+U can choose the wrong magnetic order, or give one to a crystal that really has none."], "caution": "The crystal's structure or ground state is in some doubt; see the notes after the results.", "structure": {"cell": {"a": 5.513, "c": 8.504}, "sites": [["Cr", "2b", 0, 0, 0], ["Pa", "2c", "1/3", "2/3", 0.25], ["Zr", "2d", "2/3", "1/3", 0.25], ["O", "12i", 0.011, 0.3284, 0.6258]], "relaxed_in": "r²SCAN+U (U = 1 eV on Cr)", "starting_structure": "a calculated one from the Alexandria database"}, "values": {"band_gap_eV": 3.53, "gap_type": "indirect", "valence_top_at": "near k = (0.66, −0.31, 0.24)", "conduction_bottom_at": "M", "least_direct_gap_eV": 3.58, "least_direct_gap_at": "M", "band_gap_with_spin_orbit_eV": 3.54, "sizes_of_the_largest_moments_within_atomic_spheres_μB": {"Cr": 2.57}}, "ground_state": {"method": "r²SCAN+U", "program": "dft", "energy_above_hull_meV_per_atom": 299, "band_gap_eV": 2.23, "band_gap_with_spin_orbit_eV": 2.24, "magnetic_order": "ferromagnetic", "kind_of_order_is_decided_in_this_method": false}, "notes_on_the_results": {"notes": ["Both edges belong to the majority spin.", "The gap with spin–orbit coupling is HSE06's, plus the 0.01 eV that the coupling adds to the gap in r²SCAN+U on this structure.", "The remaining notes are on the crystal's structure and ground state.", "The magnetic order is undecided, since the lowest states are too close to rank with confidence.", "The gap depends on the order: in r²SCAN+U and on the same k-points, another state, with opposed spins and no net moment, has a gap that is 0.20 eV wider."]}, "run_times": {"this_property": ["HSE06 single point with band energies (18 atoms, 48 k-points, bands at 3 k-points, spin-polarised): 2.3 min on 16 vCPUs (AMD EPYC)."]}}